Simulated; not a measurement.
{"formula": "AgCuIn2Te4", "space_group": "I-42m", "property": "Pockels effect", "method": {"name": "r²SCAN perturbation theory for χ⁽²⁾, the Raman tensors and the Born charges, and r²SCAN+rVV10 finite displacements for the vibrations at Γ, in a clamped cell at 0 K and at low optical frequency", "program": "The DFT code, with our own scripts for combining those by Veithen, Gonze and Ghosez's formula", "known_error": "The error of these figures isn't known, since our tests against measurement counted no such run."}, "notes": ["Copper's filled 3d levels lie too high in r²SCAN, which often makes the gap far too narrow, so the electrons' response may be several times too large.", "If spin–orbit coupling, which this response leaves out, makes the real gap narrower than r²SCAN's is without it, the electrons' response is probably larger, and if it closes or inverts the gap these values don't hold.", "The remaining notes are on the crystal's structure and ground state.", "The ground state's two gaps alone don't show whether spin–orbit coupling has inverted the bands.", "r²SCAN+rVV10 puts Cu's and Ag's filled d levels too high, so such a compound's gap is typically 0.6 to 1.1 eV too narrow, and can close.", "With spin–orbit coupling a gap in r²SCAN+rVV10 is usually too narrow, unless the bands are inverted, so it needn't be nearer the real one than the gap without."], "caution": "Some of these results are doubtful; see the notes after them.", "structure": {"cell": {"a": 6.332, "c": 12.583}, "sites": [["Ag", "2a", 0, 0, 0], ["Cu", "2b", 0, 0, 0.5], ["In", "4d", 0, 0.5, 0.25], ["Te", "8i", 0.2365, 0.2365, 0.3855]], "relaxed_in": "r²SCAN+rVV10", "starting_structure": "a calculated one from the Alexandria database"}, "values": {"largest_r_pm_per_V": null, "largest_n3r_pm_per_V": null, "largest_n3r_over_the_permittivity_along_the_field_pm_per_V": null}, "ground_state": {"method": "r²SCAN+rVV10", "program": "dft", "energy_above_hull_meV_per_atom": 4, "magnetic_order": "none"}, "notes_on_the_results": {"notes": ["This run failed a check, so its figures are only in these notes, as calculated, and aren't given as values. In r²SCAN+rVV10 the gap is only 0.24 eV, under our limit of 0.3 eV, below which a response of third order may be far off. In r²SCAN+rVV10 the least direct gap is only 0.24 eV, under our limit of 0.7 eV, below which a response of third order depends strongly on the gap, and may not be converged. In r²SCAN+rVV10 the least direct gap is only 0.24 eV, under our limit of 0.3 eV, below which the response to a field may not be converged.", "The electrons' response keeps r²SCAN's own gap, which is about 0.3 eV on its k-mesh, though a mesh can miss the band edges. The cell is clamped, as above its acoustic resonances, so the part that a piezoelectric strain adds is left out.", "r in pm/V, with its electrons' and its ions' parts in brackets, and x, y and z along a, b and c: r₆₃ = +14.3 (+14.7, −0.36), r₄₁ = +13.5 (+14.0, −0.52), and symmetry gives the rest.", "The largest coefficient for any polarisation of the light and direction of the field is 15.9 pm/V, for light polarised at θ = 57° from z and φ = 45° from x, and a field at θ = 51° from z and φ = 45° from x. The clamped permittivity along that field is 14.1.", "Of that coefficient, taken as positive, the electrons give +16.4 pm/V and the ions −0.53. The ions' largest part comes from the vibration at 159 cm⁻¹ (−1.27 pm/V, with its kinetic energy 53% on Te and 46% on In).", "The electrons' refractive index n at low frequency is 3.393 for light polarised across c and 3.475 along it. A field E changes the refractive index n by −n³rE/2.", "The product n³r reaches 635 pm/V, for about the same light and field as r.", "The ratio of n³r to the clamped permittivity along the field reaches 45.2 pm/V, for about the same light and field as r."]}, "run_times": {"this_property": ["r²SCAN DFPT Raman tensors and χ⁽²⁾ with their ground state (8 atoms, 4×4×4 k-mesh, 7×7×7 k-mesh for the density and further k-points of its own for the field's response): 22 min on 16 vCPUs (AMD EPYC).", "r²SCAN+rVV10 finite-difference Γ-point phonons with their ground state (8 atoms, 147 k-points): 70 s on 16 vCPUs (AMD EPYC).", "r²SCAN DFPT permittivity and Born charges with their ground state (8 atoms, 147 k-points, 10×10×10 k-mesh for the density and further k-points of its own for the field's response): 79 s on 16 vCPUs (AMD EPYC).", "Together these used 6.4 vCPU-hours."]}}